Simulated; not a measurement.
{"formula": "CrMnRu4Ga2", "space_group": "P4/mmm", "property": "altermagnetism and spin splitting", "method": {"name": "r²SCAN", "program": "dft", "known_error": "Its classing of a given order agreed with a second analysis for all 137 antiferromagnets in our tests, so it is as sure as the calculated order and structure."}, "notes": ["The remaining notes are on the crystal's structure and ground state.", "r²SCAN can give a metal moments that are too large, or that the real one lacks, and can choose the wrong order."], "caution": "The crystal's structure or ground state is in some doubt; see the notes after the results.", "values": {"is_altermagnet": false, "largest_spin_moment_within_a_sphere_μB": 2.95}, "structure": {"cell": {"a": 4.224, "c": 5.948}, "sites": [["Cr", "1a", 0, 0, 0], ["Mn", "1d", 0.5, 0.5, 0.5], ["Ru", "4i", 0, 0.5, 0.2522], ["Ga", "1b", 0, 0, 0.5], ["Ga", "1c", 0.5, 0.5, 0]], "relaxed_in": "r²SCAN", "starting_structure": "a calculated one from the Open Quantum Materials Database"}, "ground_state": {"method": "r²SCAN", "program": "dft", "energy_above_hull_meV_per_atom": 0, "magnetic_order": "antiferromagnetic"}, "notes_on_the_results": {"notes": ["In the calculated order, spins are opposed in half of the Cr–Mn pairs at 4.21 Å and in half of the Cr–Cr pairs at 4.22 Å. The real crystal's pattern can be another.", "It isn't an altermagnet, since a translation takes one spin's atoms to the other's, which makes the two spins' bands the same at every k-point. None of the orders that were searched is one.", "The remaining notes are on the crystal's structure and ground state.", "In its magnetic order, a distortion shifts atoms by up to 0.01 Å, which is averaged out in the structure that is given."]}}